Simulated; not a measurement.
{"formula": "Fe3GaGe2", "space_group": "P6/mmm", "property": "surface energy and work function", "of": {"face": "(0 0 0 1)", "termination": "half a plane of Ge, with Fe3Ga at 2.02 Å beneath it as cut"}, "method": {"name": "r²SCAN on a slab", "program": "dft", "known_error": "In our r²SCAN tests on four faces of Fe and Ni, work functions were 0.25 to 1.0 eV too low, and Fe's mean surface energy matched measurement; other magnets' are untested."}, "notes": ["The slab was started in the crystal's magnetic order, and no other was tried at the face.", "The surface stress is rough: in our test on one face of a metal, it went from 0.8 to 1.9 N/m with the mesh and the thickness.", "The moments are sizes, for each element's outermost atoms, however deep those lie. Each is within a sphere whose radius is about 0.4 of its atom's shortest bond, so a change in that bond at the face changes the value by that alone.", "The cut leaves half of one plane on each side, and a face that ends in a whole plane can have very different values.", "The cut breaks 27.9 Fe–Ge (2.48 Å) bonds per nm², for the two new faces together.", "The slab is bare and stoichiometric. A learned potential (PET-OMat) chose its cut and starting positions, from which r²SCAN relaxed it. A reconstruction may have been missed, and no other thickness was tried.", "The remaining notes are on the crystal's structure and ground state.", "r²SCAN puts the magnetic metals Cr, Fe and Co too low in energy beside many of their compounds, so one that has been made can seem unstable, most of all where that element is among its competing phases.", "r²SCAN can give a metal moments that are too large, or that the real one lacks, and can choose the wrong order."], "values": {"surface_energy_J_per_m2": 1.6, "work_function_eV": 5.09, "tensile_surface_stress_averaged_over_directions_N_per_m": 1.1, "outer_atoms_move_out_from_slab_middle_A": {"Ge": -0.01}, "moment_within_spheres_of_topmost_atoms_μB": {"Fe": {"least": 2.22, "greatest": 2.68}}, "their_moment_within_spheres_in_the_crystal_μB": {"Fe": 2.24}}, "structure": {"cell": {"a": 4.986, "c": 4.05}, "sites": [["Fe", "3f", 0.5, 0, 0], ["Ga", "1a", 0, 0, 0], ["Ge", "2d", "1/3", "2/3", 0.5]], "relaxed_in": "r²SCAN", "starting_structure": "a calculated one, made by putting other elements into a structure from the Materials Project or the Crystallography Open Database and relaxing it with the learned potential PET-OMat", "slab": {"atoms": 48, "thickness_A": 16.2, "surface_cell": {"a": 4.99, "b": 8.64, "gamma": 90.0}}}, "ground_state": {"method": "r²SCAN", "program": "dft", "energy_above_hull_meV_per_atom": 1, "magnetic_order": "antiferromagnetic"}, "notes_on_the_results": {"notes": ["Another cut of this face gives 1.55 J/m², as the mean of its two sides."]}, "run_times": {"this_property": ["The learned potential PET-OMat, first guess at the structure, which DFT may not use (12 atoms): 10 s on 4 vCPUs (AMD EPYC).", "The learned potential PET-OMat, screening and relaxations of candidate slabs, 3 runs (at most 96 atoms): from 42 s (1 face) to 2.3 min (12 faces) on 16 vCPUs, summing to 4.5 min.", "r²SCAN relaxation in a fixed cell (24 atoms, 64 k-points, spin-polarised, cell with vacuum, 4 steps): 5 s on one H100 GPU.", "r²SCAN relaxation in a fixed cell, 2 runs (40 k-points, spin-polarised, cell with vacuum): 88 s (36 atoms, 5 steps) and 2.3 min (48 atoms, 4 steps) on 16 vCPUs (AMD EPYC).", "r²SCAN single point, 3 runs (spin-polarised): from 19 s (12 atoms, 1,089 k-points) to 2.8 min (12 atoms, 1,232 k-points) on 4 vCPUs, summing to 5.0 min.", "r²SCAN single point, 2 runs (77 k-points, spin-polarised, cell with vacuum): 92 s (36 atoms) and 3.0 min (48 atoms) on 16 vCPUs (AMD EPYC).", "r²SCAN single point (24 atoms, 693 k-points, spin-polarised): 4 s on one H100 GPU.", "r²SCAN relaxation in a fixed cell, 3 runs (spin-polarised, cell with vacuum): from 1.9 min (36 atoms, 40 k-points, 5 steps) to 5.3 min (48 atoms, 32 k-points, 4 steps) on 16 vCPUs (Intel Xeon), summing to 11 min.", "r²SCAN single point, 4 runs (spin-polarised): from 27 s (12 atoms, 1,210 k-points) to 3.2 min (36 atoms, 77 k-points, cell with vacuum) on 16 vCPUs, summing to 10 min.", "Together these used 9.5 vCPU-hours and 9 s of an H100.", "These runs were for 6 cuts of its faces together."]}}